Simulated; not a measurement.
{"material": "amorphous SiO₂/largely crystalline HfO₂ with an oxide layer of 50% Gd and 50% Tm", "family": "dipole layers between amorphous silica and largely crystalline hafnia", "design": {"dopant": "Tm", "codopant": "Gd", "share": 50}, "added_cations_1e14_per_cm2": {"Gd": 3.63, "Tm": 3.63}, "method": "Learned potentials made this structure. NEP89 quenched the two films, and PET-MAD relaxed them, and then, with every mass set to 25 u, melted the middle of the stack at 5000 K, held it at 3200 K for 4.5 ps, cooled it to 1400 K in 9 ps and then to 100 K, and relaxed it. r²SCAN in VASP at 420 eV (PAW, Γ point, dipole correction) then relaxed it for up to 12 steps, towards 0.12 eV/Å. Atoms tagged 0 stayed where the potentials put them, and those tagged 2 moved as one body. A threshold shift is the vacuum step of a blank, which is the same stack with a layer of HfO₂, less this stack's. The learned potential is poor for open 4f shells, so it melted Y in place of Gd, and only the DFT relaxation tells the two apart. There Gd is trivalent, with its 4f electrons held in the core, so their levels are left out of the gap. The learned potential is poor for open 4f shells, so it melted Lu in place of Tm, and only the DFT relaxation tells the two apart. There Tm is trivalent, with its 4f electrons held in the core, so their levels are left out of the gap. Our DFT code has no PAW file of Eu, Gd or Yb with 4f in the core, so VASP calculated these cells. The undoped ones are our DFT code's.", "check_against_measurements": {"summary": "This method missed its check against measured shifts twice. At first, against the stack with no layer, only three of La, Al, Y, Mg and Sc had the right sign, where four were asked. The blank was brought in after that, and Ti, Ta, Sr and three lanthanides were tried, the last with Y standing in for them in the melt. Differences between layers were then 0.32 V off (root mean square), where 0.25 was allowed and predicting no change gives 0.44. Against the blank, ten of the 11 shifts were too negative, and two of the three measured as positive weren't reproduced. The most negative shift was about twice the largest reported for it, and for the four new elements with negative measured shifts, differences were no better than predicting none. So the check supports a large change's direction, and not its size. Most measured doses are unknown, and two values are inferred from abstracts. The other elements, and the gap, thickness and energy, are unchecked.", "properties": {"threshold shift": {"bar": "missed, with differences between layers 0.32 V off, where 0.25 was allowed and predicting no change gives 0.44, and two of three measured positive shifts not reproduced", "least_change_taken_as_resolved": "0.75 V"}}}, "limits": "There is no silicon channel, gate metal or fixed charge, and the layer was put at the interface by hand. The potentials have no explicit long-range electrostatics. PET-MAD's energies favour large dipoles more than r²SCAN's do, so it probably exaggerates differences between layers. The slab's free faces can set its gap. The melt's height is fixed by an assumed volume for each oxide, which the added thickness mostly repeats.", "caution": "Some of these results are doubtful; see the notes after them.", "zero_of_the_shifts": "The blank only adds HfO₂ to HfO₂, which should shift nothing, yet its vacuum step lies 0.26 ± 0.05 V from that of the stack with no layer, for an unknown cause. So the zero of these shifts is unsure by about that much, and those from the blank were mostly more negative than the measured ones.", "cells": 128, "threshold_shift_V": {"mean": -0.281, "standard_error": 0.082}, "added_thickness_angstrom": {"mean": 2.604, "standard_error": 0.023}, "slab_gap_r2SCAN_plus_HSE06_opening_eV": {"mean": 4.867, "standard_error": 0.042}, "energy_per_cation_from_crystalline_oxide_eV": {"mean": -0.01, "standard_error": 0.033}, "single_cells_shifts_V": [-0.37, -0.8, -1.08, -1.22, -0.56, 0.83, -0.99, 0.67, 0.4, -0.42, 0.28, -2.14, -0.1, -0.46, 0.49, -0.41, -0.8, -0.34, -0.66, 0.86, -0.85, -0.28, 0.22, 1.4, -1.24, 0.51, -2.0, 1.25, -0.52, -0.05, -0.16, 0.73, -0.82, 0.35, 0.52, 0.26, 0.62, 0.89, 0.3, 0.43, -0.01, 0.44, 0.39, 0.25, 0.21, 0.72, -1.01, -0.85, 0.92, 0.97, 1.04, -0.79, -0.29, -0.01, -0.05, 1.32, -1.04, -0.31, 0.68, -2.43, -1.07, -1.68, -0.05, -0.89, -1.38, -0.99, 2.18, 0.89, -1.7, -0.85, -1.98, 0.2, 0.26, -0.26, -2.75, -1.06, -1.22, -0.25, 0.54, -0.12, -0.02, -0.32, -0.8, -0.84, -0.86, -1.23, 0.66, 1.08, -0.63, -1.11, -1.64, 0.73, 0.62, 0.3, -1.0, -0.91, 0.2, -0.34, -1.49, -0.18, -0.98, -0.92, -1.02, -0.48, 0.47, 0.5, -1.35, 1.09, -0.86, -1.18, -0.88, -1.21, 0.51, 0.58, -0.03, -1.91, -0.23, -1.47, -1.9, 1.36, -0.19, 0.34, 0.12, -0.91, -0.37, 1.5, 0.25, -1.66], "report": "Means over 128 cells, each ± its standard error. Learned potentials melted, quenched and relaxed them, and r²SCAN relaxed their middles further.\nThreshold shift from the blank: −0.28 ± 0.08 V. Single cells scatter by 0.92 V, with quartiles of −0.93, −0.27 and +0.43 V.\nThat is a dipole of −0.10 ± 0.03 D for each added cation, counted positive where the hafnia's side is positive.\nFrom the stack with no layer, the shift would be −0.02 ± 0.09 V. The check against measurements didn't settle which zero is better.\nFormal ionic charges on the same atoms, with no electronic screening, would give −0.06 ± 0.31 V from the blank.\nMeasured with Gd alone, in other stacks: about −0.35 V from a cap of unknown dose, though +0.11 V without the gate's silicon overlayer (Caraveo-Frescas et al., Applied Physics Letters, 2012).\nNo measured shift was compared for Tm.\nGd: effective coordination number 5.2, with Gd–O bonds of 2.28 Å. Of its oxygens, 48% also bind Si and 54% Hf. Its depths have a standard deviation of 2.0 Å.\nTm: effective coordination number 5.1, with Tm–O bonds of 2.20 Å. Of its oxygens, 48% also bind Si and 54% Hf. Its depths have a standard deviation of 2.0 Å.\nAgainst the stack with no layer, Si–O–Si bridges change by −3.3 ± 0.2 a cell, and oxygens on just one Si by +6.6 ± 0.4. Against the blank, whose HfO₂ itself opens about two bridges, they change by −1.2 ± 0.2 and +2.5 ± 0.4.\nThickness added to the stack with no layer: +2.60 ± 0.02 Å. The melt was held 2.69 Å taller, by an assumed 37.0 Å³ for each added cation with its oxygen, so this thickness mostly repeats an input.\nGap of the whole slab: 4.87 ± 0.04 eV, against 5.09 in the blank. It is r²SCAN's mean of 3.88 eV, plus the 0.98 eV that HSE06 adds in 4 of the cells.\nIn r²SCAN the highest filled state lies 93% on O, with 29% in the two unmelted outer layers. In r²SCAN the lowest empty state lies 63% on Hf, 22% on O, 6% on Gd, 5% on Si, with 62% in the two unmelted outer layers. A state's shares are of its weight inside VASP's PAW spheres, and another division would give other shares.\nEnergy to take in a cation from Gd₂O₃ (space group 206, relaxed in r²SCAN in VASP) and Tm₂O₃ (space group 206, relaxed in r²SCAN in VASP): −0.01 ± 0.03 eV. It includes what the fast quench leaves in the glass.\nThe learned potential is poor for open 4f shells, so it melted Y in place of Gd, and only the DFT relaxation tells the two apart. There Gd is trivalent, with its 4f electrons held in the core, so their levels are left out of the gap.\nThe learned potential is poor for open 4f shells, so it melted Lu in place of Tm, and only the DFT relaxation tells the two apart. The undoped ones are our DFT code's.\nr²SCAN's root mean square force on the melted atoms was 0.29 eV/Å before it relaxed them. The largest force left in a cell has a median of 0.19 eV/Å, and is at most 3.16.", "notes_on_the_results": {"known_limit": "Where our DFT code holds a lanthanide's 4f shell in the core, it uses pslibrary's PAW files with an added f projector. That projector was set by agreement with VASP, so a repeat in VASP isn't wholly independent. "}, "run_times": ["melt and quench of 2 cells with the learned potential PET-MAD, 64 runs (164 atoms): 3,252 to 5,712 s each on 4 vCPUs (AMD EPYC, Intel Xeon).", "r²SCAN relaxation in VASP, 128 runs (164 atoms): 1,380 to 11,804 s each on 16 vCPUs (AMD EPYC, Intel Xeon).", "HSE06 single point in VASP, 4 runs (164 atoms): 1,364 to 2,276 s each on 16 vCPUs (AMD EPYC)."]}